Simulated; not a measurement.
{"formula": "Cu3Mn(SeO3)4", "space_group": "P-1", "property": "electric field gradients and quadrupole couplings", "method": {"name": "r²SCAN+U (U = 3 eV on Cu and 1.7 eV on Mn)", "program": "dft", "known_error": "In our tests on 74 crystals, none a known magnet or with a U, 83 quadrupole couplings lay typically 10% from the measured ones, but small ones can be far off, and in four salts with nearly degenerate d orbitals Fe's Mössbauer splittings were mostly 1.6 to 3 times too large."}, "notes": ["The gradients are for atoms at rest. Vzz is the tensor's principal value of largest size. A coupling is the size of eQVzz/h, for the isotope's tabulated quadrupole moment Q (Stone, IAEA, INDC(NDS)-0833, 2021). A site's number counts its element's sites in the structure's order.", "The gradients are those of the magnetic state, whose order, uneven filling of the orbitals or slight distortion can give a site a gradient or an asymmetry that the structure's symmetry forbids. Where it makes a site's atoms differ, the largest is given. An NQR line leaves out the hyperfine field of that order, which would split it.", "The remaining notes are on the crystal's structure and ground state.", "In our tests on ten oxides and oxychlorides of divalent Cu, the gap in r²SCAN with a U missed measured ones by 0.4 eV on average, and was from 1.0 too narrow to 0.4 too wide.", "r²SCAN+U can choose the wrong magnetic order, or give one to a crystal that really has none.", "Where Cu is beyond divalent, the gap and the moments can be false: r²SCAN with a U gave both to LaCuO₃, whose films are paramagnetic metals (Wang et al., arXiv:2504.07369, 2025)."], "caution": "Some of these results are doubtful; see the notes after them.", "structure": {"cell": {"a": 5.265, "b": 6.032, "c": 7.455, "alpha": 90.17, "beta": 91.31, "gamma": 91.31}, "sites": [["Cu", "1a", 0, 0, 0], ["Cu", "1b", 0, 0, 0.5], ["Cu", "1e", 0.5, 0.5, 0], ["Mn", "1h", 0.5, 0.5, 0.5], ["Se", "2i", 0.0059, 0.4578, 0.2432], ["Se", "2i", 0.4979, 0.0365, 0.7541], ["O", "2i", 0.1007, 0.2954, 0.0697], ["O", "2i", 0.1085, 0.3028, 0.4244], ["O", "2i", 0.167, 0.0692, 0.7464], ["O", "2i", 0.3212, 0.5723, 0.7584], ["O", "2i", 0.3937, 0.8088, 0.4198], ["O", "2i", 0.4055, 0.796, 0.0707]], "relaxed_in": "r²SCAN+U (U = 3 eV on Cu and 1.7 eV on Mn)", "starting_structure": "a calculated one from the Materials Project"}, "values": {"sites": {"Cu1": {"Vzz_1e21_V_per_m2": -15.1, "asymmetry": 0.45, "Vzz_axis": "at 87° to its shortest bond (to O)", "isotope": "63Cu", "quadrupole_coupling_size_MHz": 80.1, "highest_NQR_line_MHz": 41.4}, "Cu2": {"Vzz_1e21_V_per_m2": -18.4, "asymmetry": 0.17, "Vzz_axis": "at 89° to its shortest bond (to O)", "isotope": "63Cu", "quadrupole_coupling_size_MHz": 97.8, "highest_NQR_line_MHz": 49.1}, "Cu3": {"Vzz_1e21_V_per_m2": -16.3, "asymmetry": 0.28, "Vzz_axis": "at 88° to its shortest bond (to O)", "isotope": "63Cu", "quadrupole_coupling_size_MHz": 87.0, "highest_NQR_line_MHz": 44.0}, "Mn": {"Vzz_1e21_V_per_m2": -8.22, "asymmetry": 0.87, "isotope": "55Mn", "quadrupole_coupling_size_MHz": 65.6, "highest_NQR_line_MHz": 17.7}, "Se1": {"Vzz_1e21_V_per_m2": -36.5, "asymmetry": 0.08}, "Se2": {"Vzz_1e21_V_per_m2": -37.1, "asymmetry": 0.04}, "O1": {"Vzz_1e21_V_per_m2": 13.7, "asymmetry": 0.47, "isotope": "17O", "quadrupole_coupling_size_MHz": 8.49, "highest_NQR_line_MHz": 2.45}, "O2": {"Vzz_1e21_V_per_m2": 13.3, "asymmetry": 0.58, "isotope": "17O", "quadrupole_coupling_size_MHz": 8.21, "highest_NQR_line_MHz": 2.33}, "O3": {"Vzz_1e21_V_per_m2": 12.9, "asymmetry": 0.91, "isotope": "17O", "quadrupole_coupling_size_MHz": 7.99, "highest_NQR_line_MHz": 2.14}, "O4": {"Vzz_1e21_V_per_m2": 13.8, "asymmetry": 0.68, "isotope": "17O", "quadrupole_coupling_size_MHz": 8.53, "highest_NQR_line_MHz": 2.38}, "O5": {"Vzz_1e21_V_per_m2": 13.4, "asymmetry": 0.35, "isotope": "17O", "quadrupole_coupling_size_MHz": 8.29, "highest_NQR_line_MHz": 2.43}, "O6": {"Vzz_1e21_V_per_m2": 13.7, "asymmetry": 0.52, "isotope": "17O", "quadrupole_coupling_size_MHz": 8.45, "highest_NQR_line_MHz": 2.42}}}, "ground_state": {"method": "r²SCAN+U", "program": "dft", "energy_above_hull_meV_per_atom": 26, "magnetic_order": "ferrimagnetic"}, "notes_on_the_results": {"notes": ["By Löwdin's projections, Cu1's d orbitals hold 9.27 electrons, and dxy + dx²−y² − (dxz + dyz)/2 − dz² is −0.61, with z along the axis of Vzz; Cu2's d orbitals hold 9.27 electrons, and dxy + dx²−y² − (dxz + dyz)/2 − dz² is −0.66, with z along the axis of Vzz; Cu3's d orbitals hold 9.27 electrons, and dxy + dx²−y² − (dxz + dyz)/2 − dz² is −0.64, with z along the axis of Vzz. These counts move charge from anions to cations, so they compare only between sites with like neighbours, and to about 0.03 electron. A positive imbalance makes Vzz more positive, but uneven p orbitals, which aren't counted, often outweigh it.", "Where the asymmetry is near 1, Vzz's sign and axis say little.", "The remaining notes are on the crystal's structure and ground state.", "The electrons with a U may settle in several states, and this is the lowest that a search found in this cell."]}, "run_times": {"this_property": ["r²SCAN+U single point with electric field gradients (20 atoms, 144 k-points, spin-polarised): 54 s on 16 vCPUs (AMD EPYC).", "r²SCAN+U single point (20 atoms, 144 k-points, spin-polarised): 85 s on 16 vCPUs (AMD EPYC).", "Together these used 37 vCPU-minutes."]}}